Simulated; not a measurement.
{"subject": "Diffusion of one Nb adatom on one layer of pseudomorphic Nb on Ta(110)", "series": ["Adatoms on one layer of pseudomorphic Nb on Ta(110), in which the adatom changes", "Nb adatoms on Ta(110), with a pseudomorphic cap beneath them, in which the cap changes"], "substrate": "The cell has Nb₁₆Ta₄₈ and one adatom, in 11.41 × 11.41 Å at 109°, and is 22.5 Å high. It was cut from the bcc crystal (a = 3.294 Å in r²SCAN+rVV10), with close-packed rows along x, and its lowest 32 atoms are held. The added element's arrangement is a chosen model, begun on the sites that continue the metal's own stacking, and wasn't compared with others, such as mixed, clustered or misfitted ones. The clean slab was relaxed in each semilocal method, also from one random shake, which found nothing lower by over 0.02 eV. No other reconstruction was tried, whatever the real face does.", "method": {"r²SCAN+rVV10": "Plane-wave PAW in the DFT code, with a cutoff of 450 eV (the middle of a smooth one), 3 × 3 k-points centred on Γ, Gaussian smearing of 0.15 eV extrapolated to zero, and a dipole correction. Spin is collinear, with a free moment. Each site and saddle is converged to 0.03 eV/Å on DFT's own forces, and each saddle's DFT curvature along its path is negative or nearly zero, unless a doubt says otherwise. Forces had an SCF tolerance of 1e-6 eV an atom, which is looser than the default. Each energy had the default, and the program's search for lower electronic states.", "PBEsol": "Converged in the same way at its own lattice constant (-0.4%), with a cutoff of 420 eV. Its points began at r²SCAN+rVV10's, and it had no search of its own for other sites or paths.", "RPBE": "Converged in the same way at its own lattice constant (+1.4%), with a cutoff of 420 eV. Its points began at r²SCAN+rVV10's, and it had no search of its own for other sites or paths.", "search": "The learned potential PET-MAD-S v1.6.0, corrected to this case's 12 r²SCAN+rVV10 points, proposed the structures. From 6 unlike places it found 1 site and traced 2 paths between sites, and 1 exchange with one surface atom, of which DFT followed the lowest if it came within about 0.6 eV of the hops. Every energy here is DFT's, but which sites a saddle joins, and the stability of each point in other directions, rest on that corrected potential. An exchange that DFT didn't follow can still end far below the adatom's lowest site.", "left_out": "The energies have no zero-point or thermal part, and no spin–orbit coupling. The cell is neutral, and the surface has no defects but those named."}, "known_errors": ["No measurement on a strained, capped, alloyed or partly covered metal was compared. Against 87 measured barriers on flat faces, mostly of metals, r²SCAN+rVV10's median error is 26% (0.08 eV), more often too high than too low, which misses our mark of 20%. Between cases that share an adatom or a substrate and differ by over 0.1 eV, it has the right order in 169 of 186 pairs, with a mean error of 47% of the mean difference. The measurements have errors too, and those of different laboratories sometimes differ severalfold. On the 67 that all three have, the median errors are 25% in r²SCAN+rVV10, 26% in PBEsol and 19% in RPBE.", "Against 26 measured adsorption energies of metal atoms, nearly all on metals, r²SCAN+rVV10's median error is 26% (0.53 eV; always guessing the measured median gives 15%), and it binds too strongly in 21. That misses our mark of 10%.", "A harder search from other starts, begun on another potential, was made for 24 random cases of this sort. It changed none of 31 barriers by over 0.03 eV, and 2 more had a value in only one of the searches. Rearranged structures are only met by chance, and it met one over 0.1 eV below the usual search's lowest in 1 of those cases. In one its lowest site was 1.6 eV (20%) higher.", "In 15 random cases on flat metals, two more layers with a finer k-mesh and more vacuum changed barriers by a mean of 0.01 eV (2% of their mean size) and at most 0.03 eV, and adsorption energies by a mean of 0.04 eV (1% or less of their mean size) and at most 0.14 eV. In 1 case the larger cell gave no barrier. In one more the two cells' lowest sites were unlike structures, 2.8 eV apart.", "In 11 random cases on flat metals, a wider cell changed barriers by a mean of 0.01 eV (3% of their mean size) and at most 0.07 eV, and adsorption energies by a mean of 0.04 eV (1% of their mean size) and at most 0.11 eV. In one more the two cells' lowest sites were unlike structures, 1.1 eV apart."], "meanings": "An adsorption energy is from the clean slab and the free atom, and is negative where the atom binds. A barrier for hopping is the highest saddle on the lowest route that was found from the adatom's lowest site to a copy of it, less that site's energy. A structure counts as rearranged, and not as a site, if an atom of the slab has left its place, or if the adatom lies over 2 Å below where it would touch the slab from above (by covalent radii).", "energies_eV": {"barrier for hopping, in the easiest direction": {"r²SCAN+rVV10": 0.288, "PBEsol": 0.292, "RPBE": 0.277}, "adsorption energy": {"r²SCAN+rVV10": -5.281, "PBEsol": -6.117, "RPBE": -5.02}}, "agreement_between_methods": ["The barrier for hopping spans 0.015 eV among these 3 methods, or 5% of their mean size.", "The adsorption energy spans 1.097 eV among these 3 methods, or 20% of their mean size.", "They agree on the sign of each energy that more than one of them gives."], "rates_per_second": {"about": "At 25, 100, 250 and 400 °C, for crossing one copy of that saddle from the site that its barrier counts from, by transition-state theory with no tunnelling or recrossing. Every method takes r²SCAN+rVV10's prefactors, which treat the adatom alone, on a held slab, as a quantum harmonic oscillator. The prefactors haven't been checked against measurements, and an error of 0.1 eV in a barrier changes a rate 49-fold at 25 °C and 5.6-fold at 400 °C.", "hopping, in the easiest direction": {"prefactor": "2.0e12, 2.0e12, 2.0e12, 2.0e12 (from vibrations of 1.6, 2.6 and 5.1 THz at the site, and 2.4 and 4.8 THz across the saddle)", "r²SCAN+rVV10": "2.7e7, 2.5e8, 3.3e9, 1.4e10", "PBEsol": "2.3e7, 2.2e8, 3.0e9, 1.3e10", "RPBE": "4.1e7, 3.6e8, 4.2e9, 1.7e10", "fastest_over_slowest": "1.8, 1.6, 1.4, 1.3"}}, "routes_in_r²SCAN+rVV10": {"barrier for hopping, in the easiest direction": "Routes of this height span the whole plane. On the corrected potential one of them has 1 move, of 2.9 Å, and advances by (-2.9, 0.0) Å."}, "sites_and_saddles_in_r²SCAN+rVV10": {"lowest site": {"place": "a long bridge (the lattice's own site)", "nearest_neighbours_A": "2 Nb at 2.52, 2 Nb at 2.95", "height_over_the_clean_slab's_outermost_atom_A": 1.8, "most_displaced_atom_of_the_slab": "Nb, by 0.11 Å", "adatom's_Bader_charge_e": -0.11, "adatom's_Hirshfeld_moment_muB": 1.07, "cell's_moment_muB": 0.96, "change_in_the_work_function_eV": -0.43, "atoms_around_the_adatom_A": "Nb 0.00 0.00 0.00; Nb 0.97 1.37 -1.88; Nb -0.98 -1.37 -1.88; Nb 1.94 -1.38 -1.74; Nb -1.95 1.38 -1.74; Ta 0.00 0.00 -4.10"}, "saddle of the hop": {"energy_over_the_lowest_site_eV": 0.288, "place": "a short bridge", "nearest_neighbours_A": "2 Nb at 2.47", "height_over_the_clean_slab's_outermost_atom_A": 1.87, "most_displaced_atom_of_the_slab": "Nb, by 0.16 Å", "adatom's_Bader_charge_e": -0.06, "adatom's_Hirshfeld_moment_muB": 1.3, "cell's_moment_muB": 0.78, "change_in_the_work_function_eV": -0.44, "adatom's_rough_share_of_the_motion_along_the_path": 0.89, "atoms_around_the_adatom_A": "Nb 0.00 0.00 0.00; Nb -0.53 1.43 -1.95; Nb 0.54 -1.43 -1.95; Nb -2.32 -1.28 -1.80; Nb 2.32 1.28 -1.80; Nb -3.40 1.38 -1.84; Nb 3.41 -1.38 -1.84"}}, "clean_surface": {"work_function_eV": {"r²SCAN+rVV10": 4.71, "PBEsol": 4.63, "RPBE": 4.38}, "top_layer's_d_band_centre_from_the_Fermi_level_eV": {"r²SCAN+rVV10": {"Nb": 0.98}}}, "free_atom": {"moment_muB": {"r²SCAN+rVV10": 5.0, "PBEsol": 5.0, "RPBE": 5.0}, "has_fractional_occupations_in": ["PBEsol"]}, "notes_on_the_results": {"doubts": ["The methods give the adatom unlike spins at its lowest site, with 1.1 μB in r²SCAN+rVV10, 0.0 μB in PBEsol and 0.3 μB in RPBE."]}, "run_times": ["r²SCAN+rVV10 relaxation of a bulk metal in the DFT code (1 atoms): 12 s on 8 vCPUs (AMD EPYC).", "r²SCAN+rVV10 relaxation of a clean slab (64 atoms): 770 s on 16 vCPUs (AMD EPYC).", "search for sites and paths on the learned potential PET-MAD-S v1.6.0 (65 atoms): 176 s on 8 vCPUs (Intel Xeon).", "r²SCAN+rVV10 single points that steer the search in the DFT code, 3 runs (65 atoms): 227 to 517 s each on 16 vCPUs (AMD EPYC).", "search for sites and paths on the learned potential PET-MAD-S v1.6.0, corrected to the DFT points so far, 2 runs (65 atoms): 200 to 244 s each on 8 vCPUs (AMD EPYC).", "r²SCAN+rVV10 points that settle a minimum, and its search for lower states, in the DFT code (65 atoms): 894 s on 16 vCPUs (AMD EPYC).", "r²SCAN+rVV10 points that settle a saddle, and its search for lower states, in the DFT code (65 atoms): 1,563 s on 16 vCPUs (AMD EPYC).", "r²SCAN+rVV10 single point of a clean slab, with the search for lower states, in the DFT code (64 atoms): 1,047 s on 16 vCPUs (AMD EPYC).", "r²SCAN+rVV10 states of a free atom in the DFT code (1 atoms): 89 s on 8 vCPUs (AMD EPYC).", "r²SCAN+rVV10 single points for the adatom's vibrations in the DFT code, 2 runs (65 atoms): 1,552 to 2,038 s each on 16 vCPUs (AMD EPYC, AMD EPYC 9755).", "PBEsol relaxation of a bulk metal in the DFT code (1 atoms): 8 s on 8 vCPUs (AMD EPYC).", "PBEsol relaxation of a clean slab, 2 runs (64 atoms): 32 to 356 s each on 16 vCPUs (AMD EPYC).", "PBEsol single point of a clean slab, with the search for lower states, in the DFT code (64 atoms): 649 s on 16 vCPUs (Intel Xeon 6975P-C).", "PBEsol states of a free atom in the DFT code (1 atoms): 28 s on 8 vCPUs (AMD EPYC).", "PBEsol points that settle a minimum, and its search for lower states, in the DFT code (65 atoms): 2,063 s on 16 vCPUs (Intel Xeon).", "PBEsol points that settle a saddle, and its search for lower states, in the DFT code (65 atoms): 1,971 s on 16 vCPUs (AMD EPYC 9755).", "RPBE relaxation of a bulk metal in the DFT code (1 atoms): 9 s on 8 vCPUs (AMD EPYC).", "RPBE relaxation of a clean slab, 2 runs (64 atoms): 41 to 382 s each on 16 vCPUs (AMD EPYC).", "RPBE single point of a clean slab, with the search for lower states, in the DFT code (64 atoms): 707 s on 16 vCPUs (Intel Xeon 6975P-C).", "RPBE states of a free atom in the DFT code (1 atoms): 17 s on 8 vCPUs (AMD EPYC).", "RPBE points that settle a minimum, and its search for lower states, in the DFT code (65 atoms): 1,516 s on 16 vCPUs (Intel Xeon 6975P-C).", "RPBE points that settle a saddle, and its search for lower states, in the DFT code (65 atoms): 2,979 s on 16 vCPUs (Intel Xeon)."]}